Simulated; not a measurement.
{"series": "Fluorite oxides with 3 Zn on cation sites and 3 anion vacancies, in a cell of 32 formula units, stress-free", "what_changes": "the host", "about": "These values are gathered from the members' own records, and the series may have further members that aren't given here. A pair of members is compared in the methods that have both. The methods disagree on it if two put it in opposite orders, each by more than any stated margin, and it's otherwise too close to tell if one is within that margin. Signs are counted likewise. A percentage is null where the mean size is within the margin. Agreement between methods doesn't show that they're right.", "quantities": [{"quantity": "the monoclinic (P2₁/c) phase's energy over the polar phase's, in meV per formula unit", "methods_and_checks": ["DFT, from structures that the learned potential PET-MAD proposed. Each semilocal functional has its own relaxations, and any other method is a single point on those of r²SCAN+rVV10. The nearest checks against measurements follow, for r²SCAN+rVV10. The tetragonal phase's energy over the monoclinic's at 0 K, against the heats of that change in hot HfO2 and ZrO2: 28% too high on 2 values (mark 30%); the change is 98% off. This missed our marks. Whether the dopants with which one lab found a high remanent polarisation (Y, La, Sr, Ba, Nd, Sm and Er) favour polar over monoclinic HfO2, at 6.25%, more than those with a low one (Al, Ga, In, Mg, Co and Ni): 42 of 42 pairs go the right way. This met our marks. The order within either group wasn't tested. Which way HfO2's phases move with more Y, Sr, Ba, Mg or Ce, against experiment: 5 of 6 go the right way. This met our marks. The wrong one is Mg's."], "members": [{"member": "Hf0.5Zr0.5O2", "r²SCAN+rVV10": -30.7, "r²SCAN": -48.3, "PBEsol": -46.5, "LDA": -33.4, "HSE06": -59.8}, {"member": "HfO2", "r²SCAN+rVV10": -28.6, "r²SCAN": -46.1, "PBEsol": -44.2, "LDA": -32.0, "HSE06": -56.2}, {"member": "ZrO2", "r²SCAN+rVV10": -31.7, "r²SCAN": -45.1, "PBEsol": -44.6, "LDA": -32.8, "HSE06": -59.1}], "agreement": {"margin": 2.0, "all methods": {"on_each_member's_sign": {"agree": 3, "disagree": 0}, "on_each_pair's_order": {"agree": 0, "disagree": 0, "too_close_to_tell": 3}}, "r²SCAN against r²SCAN+rVV10": {"on_each_member's_sign": {"agree": 3, "disagree": 0}, "on_each_pair's_order": {"agree": 1, "disagree": 0, "too_close_to_tell": 2}, "mean_difference": -16.2, "mean_absolute_difference_as_percent_of_the_mean_size": 53.3, "mean_absolute_difference_in_changes_between_members_as_percent_of_their_mean_size": 135.5}, "PBEsol against r²SCAN+rVV10": {"on_each_member's_sign": {"agree": 3, "disagree": 0}, "on_each_pair's_order": {"agree": 1, "disagree": 0, "too_close_to_tell": 2}, "mean_difference": -14.8, "mean_absolute_difference_as_percent_of_the_mean_size": 48.7, "mean_absolute_difference_in_changes_between_members_as_percent_of_their_mean_size": 93.5}, "LDA against r²SCAN+rVV10": {"on_each_member's_sign": {"agree": 3, "disagree": 0}, "on_each_pair's_order": {"agree": 0, "disagree": 0, "too_close_to_tell": 3}, "mean_difference": -2.4, "mean_absolute_difference_as_percent_of_the_mean_size": 7.9, "mean_absolute_difference_in_changes_between_members_as_percent_of_their_mean_size": 74.2}, "HSE06 against r²SCAN+rVV10": {"on_each_member's_sign": {"agree": 3, "disagree": 0}, "on_each_pair's_order": {"agree": 2, "disagree": 0, "too_close_to_tell": 1}, "mean_difference": -28.0, "mean_absolute_difference_as_percent_of_the_mean_size": 92.4, "mean_absolute_difference_in_changes_between_members_as_percent_of_their_mean_size": 54.8}}}, {"quantity": "the tetragonal (P4₂/nmc) phase's energy over the polar phase's, in meV per formula unit", "methods_and_checks": ["DFT, from structures that the learned potential PET-MAD proposed. Each semilocal functional has its own relaxations, and any other method is a single point on those of r²SCAN+rVV10. The nearest checks against measurements follow, for r²SCAN+rVV10. The tetragonal phase's energy over the monoclinic's at 0 K, against the heats of that change in hot HfO2 and ZrO2: 28% too high on 2 values (mark 30%); the change is 98% off. This missed our marks. Whether the dopants with which one lab found a high remanent polarisation (Y, La, Sr, Ba, Nd, Sm and Er) favour polar over monoclinic HfO2, at 6.25%, more than those with a low one (Al, Ga, In, Mg, Co and Ni): 42 of 42 pairs go the right way. This met our marks. The order within either group wasn't tested. Which way HfO2's phases move with more Y, Sr, Ba, Mg or Ce, against experiment: 5 of 6 go the right way. This met our marks. The wrong one is Mg's."], "members": [{"member": "Hf0.5Zr0.5O2", "note": "Its own record lists a doubt. The cell that is listed as tetragonal is so only on average. It has distorted with the cell's own period, and only 39% of the Hf and Zr that could have eight bonds keep them. An undistorted tetragonal phase would lie higher.", "r²SCAN+rVV10": -37.4, "r²SCAN": -35.5, "PBEsol": -38.0, "LDA": -45.4, "HSE06": -36.6}, {"member": "HfO2", "note": "Its own record lists a doubt. The cell that is listed as tetragonal is so only on average. It has distorted with the cell's own period, and only 44% of the Hf and Zr that could have eight bonds keep them. An undistorted tetragonal phase would lie higher.", "r²SCAN+rVV10": -31.2, "r²SCAN": -29.5, "PBEsol": -33.1, "LDA": -39.8, "HSE06": -33.4}, {"member": "ZrO2", "note": "Its own record lists a doubt. The cell that is listed as tetragonal is so only on average. It has distorted with the cell's own period, and only 50% of the Hf and Zr that could have eight bonds keep them. An undistorted tetragonal phase would lie higher.", "r²SCAN+rVV10": -53.0, "r²SCAN": -49.0, "PBEsol": -50.3, "LDA": -62.3, "HSE06": -50.1}], "agreement": {"margin": 2.0, "all methods": {"on_each_member's_sign": {"agree": 3, "disagree": 0}, "on_each_pair's_order": {"agree": 3, "disagree": 0}}, "r²SCAN against r²SCAN+rVV10": {"on_each_member's_sign": {"agree": 3, "disagree": 0}, "on_each_pair's_order": {"agree": 3, "disagree": 0}, "mean_difference": 2.53, "mean_absolute_difference_as_percent_of_the_mean_size": 6.2, "mean_absolute_difference_in_changes_between_members_as_percent_of_their_mean_size": 10.6}, "PBEsol against r²SCAN+rVV10": {"on_each_member's_sign": {"agree": 3, "disagree": 0}, "on_each_pair's_order": {"agree": 3, "disagree": 0}, "mean_difference": 0.0667, "mean_absolute_difference_as_percent_of_the_mean_size": 4.3, "mean_absolute_difference_in_changes_between_members_as_percent_of_their_mean_size": 21.1}, "LDA against r²SCAN+rVV10": {"on_each_member's_sign": {"agree": 3, "disagree": 0}, "on_each_pair's_order": {"agree": 3, "disagree": 0}, "mean_difference": -8.63, "mean_absolute_difference_as_percent_of_the_mean_size": 21.3, "mean_absolute_difference_in_changes_between_members_as_percent_of_their_mean_size": 6.0}, "HSE06 against r²SCAN+rVV10": {"on_each_member's_sign": {"agree": 3, "disagree": 0}, "on_each_pair's_order": {"agree": 3, "disagree": 0}, "mean_difference": 0.5, "mean_absolute_difference_as_percent_of_the_mean_size": 4.9, "mean_absolute_difference_in_changes_between_members_as_percent_of_their_mean_size": 23.4}}}, {"quantity": "the polar phase's gap, in eV", "methods_and_checks": ["DFT, from structures that the learned potential PET-MAD proposed. Each semilocal functional has its own relaxations, and any other method is a single point on those of r²SCAN+rVV10. The gap counts a defect's level. The nearest checks against measurements follow. The HSE06 gap, against a film of Hf0.5Zr0.5O2: 6% too high on 1 value (mark 10%). This met our marks."], "members": [{"member": "Hf0.5Zr0.5O2", "r²SCAN+rVV10": 3.84, "r²SCAN": 3.92, "PBEsol": 3.4, "LDA": 3.37, "HSE06": 5.03}, {"member": "HfO2", "r²SCAN+rVV10": 3.86, "r²SCAN": 3.93, "PBEsol": 3.38, "LDA": 3.37, "HSE06": 5.04}, {"member": "ZrO2", "r²SCAN+rVV10": 3.92, "r²SCAN": 3.96, "PBEsol": 3.5, "LDA": 3.48, "HSE06": 5.1}], "agreement": {"margin": 0.03, "all methods": {"on_each_member's_sign": {"agree": 3, "disagree": 0}, "on_each_pair's_order": {"agree": 1, "disagree": 0, "too_close_to_tell": 2}}, "r²SCAN against r²SCAN+rVV10": {"on_each_member's_sign": {"agree": 3, "disagree": 0}, "on_each_pair's_order": {"agree": 1, "disagree": 0, "too_close_to_tell": 2}, "mean_difference": 0.0633, "mean_absolute_difference_as_percent_of_the_mean_size": 1.6, "mean_absolute_difference_in_changes_between_members_as_percent_of_their_mean_size": 50.0}, "PBEsol against r²SCAN+rVV10": {"on_each_member's_sign": {"agree": 3, "disagree": 0}, "on_each_pair's_order": {"agree": 2, "disagree": 0, "too_close_to_tell": 1}, "mean_difference": -0.447, "mean_absolute_difference_as_percent_of_the_mean_size": 11.5, "mean_absolute_difference_in_changes_between_members_as_percent_of_their_mean_size": 75.0}, "LDA against r²SCAN+rVV10": {"on_each_member's_sign": {"agree": 3, "disagree": 0}, "on_each_pair's_order": {"agree": 2, "disagree": 0, "too_close_to_tell": 1}, "mean_difference": -0.467, "mean_absolute_difference_as_percent_of_the_mean_size": 12.0, "mean_absolute_difference_in_changes_between_members_as_percent_of_their_mean_size": 62.5}, "HSE06 against r²SCAN+rVV10": {"on_each_member's_sign": {"agree": 3, "disagree": 0}, "on_each_pair's_order": {"agree": 2, "disagree": 0, "too_close_to_tell": 1}, "mean_difference": 1.18, "mean_absolute_difference_as_percent_of_the_mean_size": 30.6, "mean_absolute_difference_in_changes_between_members_as_percent_of_their_mean_size": 12.5}}}]}